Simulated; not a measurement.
{"formula": "AgPtTe4", "space_group": "P2/m", "property": "Bader charges", "method": {"name": "r²SCAN+rVV10, with Bader's analysis of the density", "program": "our DFT code", "known_error": "In our tests on over 100 crystals, our DFT code's and VASP's mean charges of an element differed by 0.01 e in the median, and by about 0.3 e at most, in perchlorates, where our DFT code's match a calculation with all the electrons."}, "notes": ["Sites are numbered by element in the order of the structure's list, and are given only where an element's atoms differ by 0.05 e or more.", "A Bader charge is not an oxidation state: in a salt it's usually smaller, and in an alloy it also counts how the atoms share the space.", "Our own script averages the atoms' charges, and gives any maximum of the density on a bond between two like atoms of a non-metal or metalloid to those atoms.", "Electrons between the atoms, as in an electride, count as an atom's unless the density has a maximum there.", "The values leave out spin–orbit coupling."], "values": {"mean_charges_e": {"Ag": 0.11, "Pt": -0.45, "Te": 0.08}, "charges_of_unlike_sites_e": {"Te1": 0.22, "Te2": -0.05}, "mean_basin_volumes_Å3": {"Ag": 20.1, "Pt": 20.9, "Te": 28.6}}, "structure": {"cell": {"a": 5.151, "b": 4.091, "c": 7.375, "beta": 88.16}, "sites": [["Ag", "1a", 0, 0, 0], ["Pt", "1f", 0, 0.5, 0.5], ["Te", "2m", 0.2813, 0, 0.6347], ["Te", "2n", 0.2642, 0.5, 0.1792]], "relaxed_in": "r²SCAN+rVV10", "starting_structure": "a calculated one, made by putting other elements into a structure from the Materials Project or the Crystallography Open Database and relaxing it with the learned potential PET-OMat"}, "ground_state": {"method": "r²SCAN+rVV10", "program": "our DFT code", "energy_above_hull_meV_per_atom": 30, "magnetic_order": "none"}, "run_times": {"this_property": ["Our DFT code, r²SCAN+rVV10 single point with Bader charges (6 atoms, 560 k-points): 11 s on 16 vCPUs (AMD EPYC)."]}}